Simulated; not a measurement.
{"formula": "Ag2CdSnTe4", "space_group": "I-42m", "property": "dielectric response", "method": {"name": "r²SCAN perturbation theory for the field, and r²SCAN+rVV10 finite displacements for the vibrations, at 0 K", "program": "dft", "known_error": "In our tests against measurements, in r²SCAN, electronic permittivities were typically 5% off (81 crystals)."}, "notes": ["The remaining notes are on the crystal's structure and ground state.", "r²SCAN+rVV10 puts Cu's and Ag's filled d levels too high, so such a compound's gap is typically 0.6 to 1.1 eV too narrow, and can close.", "With spin–orbit coupling a gap in r²SCAN+rVV10 is usually too narrow, so it needn't be nearer the real one than the gap without."], "caution": "Some of these results are doubtful; see the notes after them.", "values": {"static_permittivity": null, "electronic_permittivity": null, "ionic_permittivity": null, "refractive_index": null, "principal_refractive_indices": null, "birefringence": null, "reflectance_below_the_gap": null, "electronic_polarisability_Å3_per_formula_unit": null, "static_permittivity_tensor": null, "electronic_permittivity_tensor": null, "born_charges_e": null, "infrared_active_frequencies_cm-1": null, "permittivity_that_each_adds": null, "other_optical_frequencies_cm-1": null, "highest_polar_longitudinal_frequency_cm-1": null}, "structure": {"cell": {"a": 6.414, "c": 12.947}, "sites": [["Ag", "4d", 0, 0.5, 0.25], ["Cd", "2a", 0, 0, 0], ["Sn", "2b", 0, 0, 0.5], ["Te", "8i", 0.2458, 0.2458, 0.3713]], "relaxed_in": "r²SCAN+rVV10", "starting_structure": "a calculated one, made by putting other elements into a structure from the Materials Project or the Crystallography Open Database and relaxing it with the learned potential PET-OMat"}, "ground_state": {"method": "r²SCAN+rVV10", "program": "dft", "energy_above_hull_meV_per_atom": 26, "magnetic_order": "none"}, "notes_on_the_results": {"notes": ["The numbers that follow are only as calculated, and are too unsure to count as results. In r²SCAN+rVV10 the least direct gap is only 0.15 eV, under our limit of 0.3 eV, below which the response to a field may not be converged.", "Electronic permittivity ε∞, with the ions held: 12.07 in the plane of a and b and 12.32 along c, with a mean of 12.16. Well below the gap and above the vibrations, the mean gives a refractive index of 3.487, and the birefringence is 0.036, with the higher index for a field along c. The least direct gap is only 0.15 eV in r²SCAN, whose gaps are usually too narrow, so the electronic permittivity and the figures that follow from it may be too large. In our tests r²SCAN's ε∞ was 7% above measurement in GaAs, but 29% in Cu₂O, whose band edge has d states.", "Born charges in e, as means over directions: Ag +1.20, Cd +2.42 (principal values +1.95, +2.66 and +2.66), Sn +2.73, Te −1.89 (principal values −2.74, −1.74 and −1.18).", "Static permittivity, with the ions free and the cell held: 14.8 in the plane of a and b and 14.0 along c, with a mean of 14.5. Of the 2.38 that the ions add to the mean permittivity, 0.90 comes from the vibration at 133 cm⁻¹ (kinetic energy 53% Te and 38% Ag), 0.44 from that at 175 cm⁻¹ (55% Sn and 44% Te) and 0.23 from that at 186 cm⁻¹ (60% Sn and 38% Te). The lowest vibration that adds 0.1 or more is at 106 cm⁻¹ (77% Ag and 14% Te), and adds 0.14. The polar vibrations' mean frequency, weighted by what each adds and taken over inverse squares, is 138 cm⁻¹. That leaves out those under 106 cm⁻¹, which together add only 0.08.", "Optical vibrations at Γ, without the longitudinal shift, in cm⁻¹: 23* (×2), 30, 49*, 50* (×2), 106*, 108* (×2), 120, 122, 133* (×2), 134, 140* (×2), 148*, 151, 175* (×2), 186*. Those marked * are infrared-active. The lowest optical vibration's kinetic energy is 41% Te, 32% Ag and 21% Cd, and the highest one's 60% Sn and 38% Te. With the field that a long polar wave brings, the highest frequency in any direction is 191 cm⁻¹.", "Spin–orbit coupling closes the gap in r²SCAN+rVV10, so these values, which leave it out, may be far off."]}, "run_times": {"this_property": ["r²SCAN+rVV10 finite-difference Γ-point phonons with their ground state (8 atoms, 147 k-points): 81 s on 16 vCPUs (AMD EPYC).", "r²SCAN DFPT permittivity and Born charges with their ground state (8 atoms, 147 k-points, 8×8×8 k-mesh for the density and further k-points of its own for the field's response): 59 s on 16 vCPUs (AMD EPYC).", "Together these used 37 vCPU-minutes."]}}